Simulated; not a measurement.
{"material": "amorphous SiO₂/largely crystalline HfO₂ with an oxide layer of 50% Li and 50% Ta", "family": "dipole layers between amorphous silica and largely crystalline hafnia", "design": {"dopant": "Li", "codopant": "Ta", "share": 50}, "added_cations_1e14_per_cm2": {"Li": 3.63, "Ta": 3.63}, "method": "Learned potentials made this structure. NEP89 quenched the two films, and PET-MAD relaxed them, and then, with every mass set to 25 u, melted the middle of the stack at 5000 K, held it at 3200 K for 4.5 ps, cooled it to 1400 K in 9 ps and then to 100 K, and relaxed it. r²SCAN at 500 eV (PAW, Γ point, dipole correction) then relaxed it for up to 12 steps, towards 0.12 eV/Å. Atoms tagged 0 stayed where the potentials put them, and those tagged 2 moved as one body. The undoped stacks' and crystalline oxides' values were calculated beforehand in the DFT code, with the same PAW files. A threshold shift is the vacuum step of a blank, which is the same stack with a layer of HfO₂, less this stack's.", "check_against_measurements": "This method missed its check: for six elements, differences between mean shifts were 0.32 V off, where 0.25 was allowed and predicting no change gives 0.44. That supports a large change's direction, and not its size. The other quantities are unchecked. No measured shift was compared for Li.", "limits": "There is no silicon channel, gate metal or fixed charge, and the layer was put at the interface by hand. The potentials have no explicit long-range electrostatics. PET-MAD's energies favour large dipoles more than r²SCAN's do, so it probably exaggerates differences between layers. The slab's free faces can set its gap. The melt's height is fixed by an assumed volume for each oxide, which the added thickness mostly repeats.", "note": "This is one small glass. Its step scatters from glass to glass by 0.6 to 1.2 V, depending on the layer, so only the mean of many is a prediction. A state's shares are as the DFT code divides it among the atoms, and another division would give other shares.", "zero_of_the_shifts": "The blank only adds HfO₂ to HfO₂, which should shift nothing, yet its vacuum step lies 0.26 ± 0.05 V from that of the stack with no layer, for an unknown cause. So the zero of these shifts is unsure by about that much, and those from the blank were mostly more negative than the measured ones.", "threshold_shift_of_all_cells_V": {"mean": -0.584, "standard_error": 0.069, "cells": 128, "mean_from_the_stack_with_no_layer": -0.319}, "r2SCAN": {"vacuum_step_hafnia_less_silica_eV": -0.43, "slab_gap_eV": 3.855, "highest_filled_state_shares": {"O": 0.95, "Si": 0.0, "Hf": 0.02, "Ta": 0.02, "Li": 0.0}, "lowest_empty_state_shares": {"O": 0.46, "Si": 0.0, "Hf": 0.54, "Ta": 0.0, "Li": 0.0}, "threshold_shift_V": -1.569, "largest_force_left_eV_per_angstrom": 0.071, "dopants": {"Li": {"effective_coordination_number": 3.13, "oxygen_bond_angstrom": 2.016, "share_of_its_oxygens_on_Si": 0.36, "share_of_its_oxygens_on_Hf": 0.57}, "Ta": {"effective_coordination_number": 4.65, "oxygen_bond_angstrom": 1.907, "share_of_its_oxygens_on_Si": 0.16, "share_of_its_oxygens_on_Hf": 0.74}}, "Si_O_Si_bridges": 47, "oxygens_on_one_Si": 3, "O_O_bonds": 0}, "HSE06_on_that_structure": {"vacuum_step_hafnia_less_silica_eV": -0.574, "slab_gap_eV": 4.806}, "structure_from_the_learned_potentials": {"cell_angstrom": [10.5, 10.5, 29.0], "elements": "O O O O Si O O Si O O O Si O O Si O O Si O O O O O O O O O O Si O Si O Si O O Si O Si O O O O Si O Si O O Si O O Si Si Si O O Si O O O O O Si Si O Si Si O Si Si Si O O O O O O O O O O O Hf Hf O Hf Hf O O O O O O O O O O O O O Hf O Hf O Hf O O O Hf O O O O Hf O O O O O Hf O Hf O Hf Hf Hf Hf Hf Hf Hf Hf O O O Hf Hf O O Hf O O O Hf O Hf O O O O O Ta O O Ta Li Li Li O Ta Li O Ta O O O", "tags": "10111101010011110011001101001001100010001001010101010111000000010100100111211111222121211122212122222212121112221111221211211111212212222222111211111111111111111111", "positions_angstrom": [[0.995, 1.798, 10.135], [8.316, 8.392, 5.622], [4.944, 4.186, 11.784], [1.964, 0.58, 12.019], [1.588, 2.224, 11.718], [9.02, 4.775, 12.372], [6.318, 6.711, 5.444], [4.086, 3.548, 10.554], [1.421, 1.264, 5.698], [6.58, 0.548, 10.454], [6.534, 1.057, 6.122], [5.37, 5.598, 6.135], [4.426, 9.635, 10.479], [4.241, 4.78, 9.483], [8.917, 8.972, 11.676], [0.084, 2.77, 12.222], [9.181, 1.003, 5.764], [1.27, 0.757, 8.994], [8.176, 10.201, 12.343], [8.025, 2.304, 11.773], [0.269, 9.429, 5.898], [5.67, 9.144, 5.93], [8.662, 7.534, 12.376], [3.388, 7.405, 9.398], [2.613, 5.385, 7.738], [6.874, 5.878, 11.426], [7.86, 4.992, 8.3], [8.038, 2.604, 7.48], [5.451, 5.682, 12.198], [3.978, 0.631, 5.898], [2.709, 4.539, 6.354], [9.25, 6.227, 10.208], [3.826, 8.145, 10.817], [3.137, 3.019, 6.652], [5.168, 0.045, 8.196], [8.206, 8.943, 8.522], [1.32, 9.762, 9.71], [0.126, 0.5, 6.281], [1.202, 4.577, 5.762], [2.591, 0.856, 8.068], [3.504, 4.818, 15.83], [9.595, 8.329, 7.944], [6.825, 8.054, 6.205], [4.635, 7.022, 11.649], [2.78, 1.459, 6.567], [4.528, 2.015, 10.024], [8.992, 4.563, 5.96], [8.432, 6.11, 11.662], [10.44, 6.802, 5.97], [6.142, 1.104, 13.078], [10.389, 5.257, 6.443], [1.468, 9.702, 11.374], [3.793, 6.082, 8.579], [0.003, 9.189, 11.79], [9.364, 3.631, 10.022], [7.192, 0.932, 11.92], [3.939, 5.173, 5.466], [8.042, 10.459, 7.957], [7.034, 8.044, 7.834], [0.086, 0.824, 7.893], [4.993, 6.322, 7.536], [9.786, 8.22, 6.328], [7.77, 4.099, 6.95], [8.438, 8.876, 10.104], [9.235, 4.966, 9.169], [5.112, 0.479, 9.78], [6.305, 4.276, 6.292], [5.329, 0.082, 6.573], [9.223, 3.328, 11.608], [7.97, 1.132, 6.845], [10.423, 5.112, 8.077], [2.463, 8.459, 11.644], [6.948, 6.774, 19.183], [1.71, 4.94, 18.468], [5.734, 7.089, 23.502], [9.855, 7.098, 19.942], [9.724, 3.523, 19.945], [5.548, 5.675, 13.8], [5.342, 9.235, 18.318], [4.3, 7.118, 19.97], [8.497, 1.838, 21.74], [1.777, 8.834, 23.128], [4.363, 0.086, 22.029], [5.988, 2.395, 16.8], [9.61, 3.588, 22.029], [7.798, 6.792, 17.248], [5.775, 5.332, 21.546], [6.271, 10.304, 15.614], [6.102, 7.482, 16.485], [8.882, 7.15, 15.59], [8.176, 7.084, 23.555], [2.924, 0.085, 23.553], [3.248, 5.336, 21.741], [1.674, 9.56, 19.355], [0.483, 7.087, 23.5], [2.263, 2.225, 18.736], [5.734, 3.585, 23.504], [0.526, 8.834, 21.544], [2.924, 3.585, 23.556], [1.776, 5.335, 23.128], [8.175, 0.085, 23.553], [7.029, 8.834, 23.13], [7.104, 3.463, 19.002], [1.777, 1.833, 23.129], [2.291, 2.663, 16.315], [0.525, 5.336, 21.542], [3.853, 0.181, 19.998], [3.54, 8.78, 19.234], [1.103, 7.779, 14.831], [3.247, 1.837, 21.74], [8.499, 8.835, 21.74], [8.496, 5.336, 21.738], [10.323, 8.852, 18.819], [9.032, 5.131, 17.678], [4.389, 3.643, 19.827], [4.749, 5.317, 17.796], [8.175, 3.587, 23.556], [5.775, 1.827, 21.547], [1.682, 9.38, 15.829], [0.524, 1.826, 21.544], [5.822, 5.043, 19.417], [0.226, 9.769, 17.101], [7.027, 1.834, 23.131], [6.848, 8.936, 19.534], [4.848, 9.043, 16.248], [3.16, 3.901, 17.766], [1.851, 0.98, 20.001], [7.695, 3.436, 16.817], [4.362, 3.587, 22.033], [10.434, 5.312, 19.162], [2.924, 7.085, 23.554], [5.775, 8.833, 21.546], [1.037, 0.566, 14.963], [9.613, 0.086, 22.027], [7.027, 5.335, 23.131], [3.247, 8.835, 21.739], [0.484, 3.587, 23.498], [4.362, 7.087, 22.03], [5.734, 0.086, 23.502], [0.483, 0.086, 23.5], [7.792, 2.549, 14.996], [8.528, 1.867, 19.386], [4.474, 2.274, 14.637], [9.613, 7.086, 22.027], [9.938, 0.291, 19.85], [2.569, 3.374, 11.028], [3.039, 8.738, 17.3], [6.822, 5.176, 16.264], [0.386, 7.092, 17.668], [0.107, 6.549, 15.827], [2.118, 2.648, 13.315], [3.456, 10.38, 15.327], [6.168, 1.565, 15.012], [10.168, 0.978, 16.384], [5.462, 1.834, 19.581], [0.35, 8.007, 9.398], [4.06, 7.51, 15.184], [2.66, 1.696, 14.841], [0.671, 3.829, 13.816], [7.163, 0.393, 19.651], [4.964, 5.908, 15.64], [8.344, 8.694, 18.224], [0.276, 4.875, 15.22], [9.007, 2.004, 17.525]]}, "structure_after_r2SCAN": {"cell_angstrom": [10.5, 10.5, 29.0], "elements": "O O O O Si O O Si O O O Si O O Si O O Si O O O O O O O O O O Si O Si O Si O O Si O Si O O O O Si O Si O O Si O O Si Si Si O O Si O O O O O Si Si O Si Si O Si Si Si O O O O O O O O O O O Hf Hf O Hf Hf O O O O O O O O O O O O O Hf O Hf O Hf O O O Hf O O O O Hf O O O O O Hf O Hf O Hf Hf Hf Hf Hf Hf Hf Hf O O O Hf Hf O O Hf O O O Hf O Hf O O O O O Ta O O Ta Li Li Li O Ta Li O Ta O O O", "tags": "10111101010011110011001101001001100010001001010101010111000000010100100111211111222121211122212122222212121112221111221211211111212212222222111211111111111111111111", "positions_angstrom": [[0.989, 1.8, 10.129], [8.316, 8.392, 5.622], [4.934, 4.189, 11.773], [1.944, 0.575, 12.012], [1.578, 2.225, 11.723], [9.029, 4.789, 12.366], [6.318, 6.711, 5.444], [4.084, 3.544, 10.547], [1.421, 1.264, 5.698], [6.601, 0.548, 10.439], [6.534, 1.057, 6.122], [5.37, 5.598, 6.135], [4.443, 9.636, 10.474], [4.236, 4.773, 9.47], [8.911, 8.972, 11.674], [0.065, 2.757, 12.207], [9.181, 1.003, 5.764], [1.27, 0.757, 8.994], [8.227, 10.241, 12.324], [7.992, 2.336, 11.763], [0.269, 9.429, 5.898], [5.67, 9.144, 5.93], [8.621, 7.542, 12.372], [3.401, 7.411, 9.388], [2.613, 5.385, 7.738], [6.867, 5.856, 11.413], [7.86, 4.992, 8.3], [8.038, 2.604, 7.48], [5.444, 5.679, 12.199], [3.978, 0.631, 5.898], [2.709, 4.539, 6.354], [9.24, 6.233, 10.202], [3.841, 8.148, 10.81], [3.137, 3.019, 6.652], [5.168, 0.045, 8.196], [8.206, 8.943, 8.522], [1.328, 9.763, 9.699], [0.126, 0.5, 6.281], [1.202, 4.577, 5.762], [2.591, 0.856, 8.068], [3.418, 4.952, 15.847], [9.595, 8.329, 7.944], [6.825, 8.054, 6.205], [4.649, 7.023, 11.632], [2.78, 1.459, 6.567], [4.538, 2.014, 10.015], [8.992, 4.563, 5.96], [8.419, 6.113, 11.657], [10.44, 6.802, 5.97], [6.124, 1.07, 13.049], [10.389, 5.257, 6.443], [1.471, 9.692, 11.363], [3.793, 6.082, 8.579], [0.01, 9.128, 11.737], [9.365, 3.636, 10.022], [7.198, 0.942, 11.909], [3.939, 5.173, 5.466], [8.042, 10.459, 7.957], [7.034, 8.044, 7.834], [0.086, 0.824, 7.893], [4.993, 6.322, 7.536], [9.786, 8.22, 6.328], [7.77, 4.099, 6.95], [8.429, 8.87, 10.101], [9.235, 4.966, 9.169], [5.126, 0.482, 9.781], [6.305, 4.276, 6.292], [5.329, 0.082, 6.573], [9.21, 3.338, 11.609], [7.97, 1.132, 6.845], [10.423, 5.112, 8.077], [2.48, 8.465, 11.635], [6.906, 6.819, 19.166], [1.676, 4.996, 18.487], [5.659, 7.143, 23.472], [9.779, 7.148, 19.915], [9.666, 3.576, 19.921], [5.53, 5.685, 13.795], [5.316, 9.294, 18.315], [4.232, 7.171, 19.94], [8.422, 1.891, 21.71], [1.702, 8.888, 23.099], [4.288, 0.14, 21.999], [5.972, 2.457, 16.747], [9.535, 3.641, 21.999], [7.777, 6.852, 17.236], [5.7, 5.386, 21.516], [6.27, 10.366, 15.606], [6.072, 7.533, 16.499], [8.887, 7.231, 15.597], [8.101, 7.137, 23.525], [2.849, 0.139, 23.523], [3.173, 5.39, 21.711], [1.634, 9.599, 19.321], [0.408, 7.141, 23.471], [2.169, 2.312, 18.766], [5.659, 3.639, 23.474], [0.451, 8.887, 21.514], [2.849, 3.639, 23.527], [1.701, 5.389, 23.099], [8.1, 0.138, 23.523], [6.954, 8.888, 23.1], [7.066, 3.51, 18.954], [1.702, 1.887, 23.099], [2.379, 2.694, 16.333], [0.45, 5.39, 21.512], [3.799, 0.246, 19.966], [3.5, 8.846, 19.202], [1.098, 7.817, 14.831], [3.172, 1.89, 21.71], [8.424, 8.888, 21.71], [8.421, 5.39, 21.709], [10.29, 8.894, 18.804], [9.002, 5.187, 17.656], [4.334, 3.702, 19.782], [4.737, 5.372, 17.771], [8.1, 3.641, 23.526], [5.7, 1.881, 21.517], [1.668, 9.435, 15.808], [0.449, 1.88, 21.515], [5.795, 5.093, 19.397], [0.195, 9.778, 17.064], [6.952, 1.887, 23.101], [6.821, 8.991, 19.532], [4.853, 9.105, 16.244], [3.131, 3.977, 17.793], [1.78, 1.029, 19.988], [7.679, 3.504, 16.774], [4.287, 3.64, 22.003], [10.39, 5.364, 19.163], [2.849, 7.139, 23.524], [5.7, 8.887, 21.516], [1.041, 0.635, 14.955], [9.538, 0.14, 21.998], [6.952, 5.389, 23.101], [3.172, 8.889, 21.709], [0.409, 3.641, 23.468], [4.287, 7.141, 22.0], [5.66, 0.14, 23.472], [0.408, 0.139, 23.471], [7.776, 2.609, 14.943], [8.491, 1.92, 19.342], [4.485, 2.351, 14.554], [9.538, 7.14, 21.997], [9.898, 0.34, 19.816], [2.568, 3.357, 11.012], [3.024, 8.811, 17.262], [6.804, 5.241, 16.232], [0.372, 7.12, 17.682], [0.097, 6.592, 15.838], [2.103, 2.663, 13.305], [3.463, 10.442, 15.304], [6.161, 1.618, 14.979], [10.089, 0.967, 16.321], [5.421, 1.856, 19.557], [0.268, 8.021, 9.482], [4.076, 7.592, 15.134], [2.69, 1.737, 14.842], [0.661, 3.845, 13.834], [7.128, 0.444, 19.641], [4.927, 5.975, 15.639], [8.308, 8.748, 18.212], [0.226, 4.919, 15.205], [8.971, 2.051, 17.484]]}, "run_times": ["melt and quench of 2 cells with the learned potential PET-MAD, 64 runs (164 atoms): 1,994 to 6,087 s each on 4 vCPUs (AMD EPYC, Intel Xeon).", "r²SCAN relaxation, 128 runs (164 atoms): 133 to 857 s each on 16 vCPUs (AMD EPYC, Intel Xeon).", "HSE06 single point, 4 runs (164 atoms): 592 to 781 s each on 16 vCPUs (AMD EPYC, Intel Xeon)."]}